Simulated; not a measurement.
{"step": "N2O* → N2* + O*", "face": "Co(0001)", "about": "Part of a network of reactions for the thermal atomic layer deposition of Co on itself. The slab was cut from the crystal at rev-vdW-DF2's lattice (a = 2.478, c = 4.003 Å), and is 6.0 Å thick, with its lowest 50% of atoms held. It's a magnet in rev-vdW-DF2, with up to 1.7 μB on an atom, and the learned potentials that proposed its structures take no spin. In rev-vdW-DF2's tests of this slab with Cl, CO and an adatom, a finer k-mesh than the energies' moved an energy of adsorption by up to 0.02 eV (1.2%), a wider cell (where the site was the same) by 0.01 eV (0.7%), and more held layers by 0.02 eV (0.9%), where the percentages are of those energies' mean size. r²SCAN+rVV10 makes the clean slab a stronger magnet than rev-vdW-DF2 does (1.80 μB an atom against 1.67), and can stand apart on it: counted from CH₄ and H₂, it puts a C atom 0.67 eV higher, against at most 0.13 on the pure metals without spin.", "method": "Plane-wave PAW DFT in our DFT code. rev-vdW-DF2 made the structures and vibrations, from starts that learned potentials proposed, and r²SCAN+rVV10, optB88-vdW and RPBE are single points on those structures. optB88-vdW is close kin to rev-vdW-DF2, so their agreement shows little, and RPBE has no dispersion, so it binds large fragments too weakly. A star marks what is adsorbed. Each fragment is alone in its cell on a clean face, where a film that grows is crowded and rough. Energies are electronic, with no zero-point energy unless they say so. The slab is Co64, with its lowest 32 atoms held, in a cell of 0.85 nm² by 20 Å, with a dipole correction. Its k-mesh is 2×2 shifted for structures and 3×3 shifted for energies, which are extrapolated from a Gaussian smearing of 0.2 eV. Each energy had a search for lower electronic states. rev-vdW-DF2's also tested for a magnet, and the other methods have spin only where it found one. Wavenumbers are with the slab held still, so by the reduced mass the stretch of a bond to one of its atoms is too low, by up to about half where that atom is much the lighter. Reactants and products are each at their lowest found, and apart, from runs that aren't among those timed here. For a metal complex that any cycle doses, a whole silane, H2, O2, O3 and N2O, that is only among the forms in which it lands from the gas. Free molecules and solids were relaxed in rev-vdW-DF2 too, in cells and meshes of their own, and each method has one cutoff for them and the slab. Atoms count as bonded within 1.22 times the sum of their covalent radii plus 0.1 Å, and hollows of different stacking aren't told apart.", "search": "The learned potential PET-MAD began 18 scans and 40 guesses with the bonds half made, and refined the lowest, which it also tried at 24 other places. Another learned potential climbed from 32 copies of the lowest tops. DFT tried 1 of the lowest paths, and a lower one may exist. Moves between sites and conformers are taken to be faster than the step. One calculator jumped between all these structures, which is the likely cause of any warning on its trajectory's energy.", "known_errors": ["Against 15 barriers of small molecules on Ru, Rh, Ir and NiAl, derived from measurements (three are those of functionals that match molecular beams, one of them RPBE), the mean absolute error was 0.41 eV (46% of the mean size) in rev-vdW-DF2, 0.50 (55%) in r²SCAN+rVV10, 0.35 (39%) in optB88-vdW and 0.16 (18%) in RPBE. On average rev-vdW-DF2 put the 7 from the gas 0.56 eV (77%) too low, the 5 splittings on the surface 0.29 eV (31%) too low and the 3 recombinations 0.28 eV (22%) too high. In rev-vdW-DF2, 29 differences between them of over 0.2 eV (0.87 on average) were 58% off, and 86% had the right sign. So rev-vdW-DF2 missed our pass mark (0.2 eV and 25%, with differences under 50% off and 85% right in sign). RPBE met it. Trends between faces are barely tested. No measured case had a halogen, a precursor or a large ligand, or was on Mo or a silicide.", "A random 162 steps were searched again on PET-MAD alone, about three times as hard and from another seed. In rev-vdW-DF2 its top was over 0.1 eV lower (about 14% of a typical barrier) in 24, and that much higher in 11. Only 10 of the lower ones were converged saddles that lead to the products, and those were at most 0.5 eV lower.", "As a test of the program alone, VASP made r²SCAN+rVV10 single points on the same structures for 1099 steps of smaller fragments without spin. Its barriers differed from our DFT code's by a mean 0.004 eV (0.6% of their mean size), and by at most 0.03."], "outcome": "The top is a saddle that was converged on DFT's forces, with a negative curvature along its mode. DFT relaxations from its two sides gave the structures before and after it. Those could stop at 0.05 eV/Å, so either may be a shelf and no true minimum.", "top_above_the_reactants_eV": {"rev-vdW-DF2": 0.04, "r²SCAN+rVV10": -0.04, "optB88-vdW": 0.04, "RPBE": 0.06, "range": "0.10 eV, of values near zero (0.08 eV without RPBE)"}, "top_above_the_free_molecule_eV": {"rev-vdW-DF2": -0.78, "r²SCAN+rVV10": -0.97, "optB88-vdW": -0.78, "RPBE": 0.34, "range": "1.31 eV, 183% of their mean size (0.19 eV without RPBE)", "signs": "differ, but only by RPBE's"}, "reaction_energy_eV": {"rev-vdW-DF2": -2.8, "r²SCAN+rVV10": -2.91, "optB88-vdW": -2.91, "RPBE": -3.05, "range": "0.25 eV, 9% of their mean size (0.11 eV without RPBE)", "signs": "agree"}, "rates": {"about": "By transition-state theory, at kT/h over the highest in free energy of the top and the two sides, with no tunnelling, diffusion or count of equivalent paths. Where two fragments meet, a constant is per site, and is to be multiplied by both coverages. The adsorbate's atoms vibrate harmonically on a rigid slab, with imaginary modes and those under 50 cm⁻¹ raised to that, which understates the entropy of what is loosely bound.", "°C": [200, 300, 400], "forward": {"rev-vdW-DF2_zero_point_change_to_the_top_eV": -0.01, "rev-vdW-DF2_prefactor_over_the_top_at_300_°C_per_s": "2.6e+12", "log10_rate_constant_per_s": {"rev-vdW-DF2": [12.1, 12.2, 12.2], "r²SCAN+rVV10": [12.9, 12.8, 12.8], "optB88-vdW": [12.1, 12.2, 12.2], "RPBE": [11.8, 12.0, 12.0], "range": [1.1, 0.8, 0.8], "range_without_RPBE": [0.8, 0.6, 0.6]}}, "backward": {"rev-vdW-DF2_zero_point_change_to_the_top_eV": -0.03, "rev-vdW-DF2_prefactor_over_the_top_at_300_°C_per_s": "5.1e+11", "log10_rate_constant_per_s": {"rev-vdW-DF2": [-18.1, -12.9, -9.3], "r²SCAN+rVV10": [-18.5, -13.2, -9.5], "optB88-vdW": [-19.3, -13.9, -10.1], "RPBE": [-21.0, -15.3, -11.3], "range": [2.9, 2.4, 2.0], "range_without_RPBE": [1.2, 1.0, 0.8]}}, "from_the_gas": {"about": "Of an ideal gas that is trapped at every collision, and then either leaves or takes this step, on 15 sites a nm².", "collisions_per_site_and_s_at_10_Pa": [12000.0, 11000.0, 10000.0], "log10_chance_per_collision": {"rev-vdW-DF2": [0.0, 0.0, 0.0], "r²SCAN+rVV10": [0.0, 0.0, 0.0], "optB88-vdW": [0.0, 0.0, 0.0], "RPBE": [-7.5, -6.9, -6.4], "range": [7.5, 6.9, 6.4], "range_without_RPBE": [0.0, 0.0, 0.0]}}}, "in_rev-vdW-DF2": {"apart": {"N2O*": "N to 3 Co; N to 1 Co; O to 1 Co", "N2*": "N to 1 Co", "O*": "O to 3 Co"}, "along_the_path": {"before": {"eV_against_the_top_on_the_structures_mesh": -0.04, "parting_N2–O3_Å": 1.37, "bonded": "N to 3 Co; N to 1 Co; O to 1 Co"}, "top": {"eV_against_the_top_on_the_structures_mesh": 0.0, "parting_N2–O3_Å": 1.44, "bonded": "N to 3 Co; N to 1 Co; O to 1 Co"}, "after": {"eV_against_the_top_on_the_structures_mesh": -2.81, "parting_N2–O3_Å": 4.26, "bonded": "N to 1 Co; O to 3 Co"}}, "at_the_top": {"bonds_to_the_slab_Å": {"N1–Co(s)": [1.87, 1.9, 2.03], "N2–Co(s)": [2.03], "O3–Co(s)": [1.88]}, "own_bonds_Å": {"N1–N2": 1.3, "N2–O3": 1.44}, "bader_charge_e": -1.23, "bader_charges_e": {"N1": -0.62, "N2": 0.01, "O3": -0.62}, "work_function_eV": {"clean": 5.21, "with_it": 5.59}, "d_band_centre_of_the_bonded_atoms_when_clean_eV": -1.39, "moment_of_the_cell_μB": {"clean": 106.89, "with_it": 106.23}, "largest_move_of_a_slab_atom_Å": 0.15, "wavenumbers_cm-1": "29i 194 262 305 364 404 583 668 1129", "structure_Å": "N1 0.00 0.00 1.27; N2 -1.13 -0.09 1.90; O3 -1.80 1.18 1.82; Co(s) -1.37 -0.85 0.04; Co(s) 1.18 -0.85 0.09; Co(s) -0.03 1.45 0.04; Co(s) -2.61 1.33 0.14"}}, "notes": ["In RPBE the reactant lies above the free molecule at this structure, so that method's rates here mean little.", "In r²SCAN+rVV10 the top lies below the reactants or the products, so the barrier is only the rise to the higher of those."], "run_times": ["a search for a fragment's poses with the learned potential PET-MAD (67 atoms): 469 s on 16 vCPUs (Intel Xeon).", "a search for a step's saddles with the learned potential PET-MAD (67 atoms): 1,653 s on 16 vCPUs (Intel Xeon).", "rev-vdW-DF2 search for a saddle and its ends in our DFT code, with the learned potential PET-MAD choosing the steps, 2 runs (67 atoms): 225 to 1,006 s each on 16 vCPUs (AMD EPYC).", "rev-vdW-DF2 relaxation of a slab in our DFT code (64 atoms): 82 s on 16 vCPUs (Intel Xeon).", "rev-vdW-DF2 single point on a slab in our DFT code, with a search for lower electronic states, 3 runs (64 to 67 atoms): 163 to 192 s each on 16 vCPUs (AMD EPYC, Intel Xeon).", "r²SCAN+rVV10 single point on a slab in our DFT code, with a search for lower electronic states, 2 runs (64 to 67 atoms): 273 to 908 s each on 16 vCPUs (AMD EPYC, Intel Xeon).", "optB88-vdW single point on a slab in our DFT code, with a search for lower electronic states, 2 runs (64 to 67 atoms): 120 to 134 s each on 16 vCPUs (AMD EPYC).", "RPBE single point on a slab in our DFT code, with a search for lower electronic states, 2 runs (64 to 67 atoms): 286 to 409 s each on 16 vCPUs (Intel Xeon).", "searches for saddles and their ends with a learned potential, and not DFT (67 atoms): 49 s on one shared H100.", "rev-vdW-DF2 force constants of an adsorbate by finite differences in our DFT code (67 atoms): 400 s on 16 vCPUs (AMD EPYC)."]}